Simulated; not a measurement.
{"formula": "Li2CdPuCl8", "space_group": "P2/m", "property": "magnetic ground state among collinear orders", "method": {"name": "r²SCAN+U (U = 1 eV on Pu)", "program": "dft", "known_error": "Our tests don't give its error for the magnetic order of a compound of Np or Pu, and it can choose the wrong order, or give one to a crystal that really has none."}, "notes": ["The moments are spins alone, and a site's is that within a sphere whose radius is about 0.4 of its atom's shortest bond.", "The values with spin–orbit coupling rest on a further run, with no atom moved and the spins started along c. All the others leave it out. A small change in an actinide's spin doesn't show that the coupling matters little.", "The moments on plutonium are the spins alone, without the orbital moment, which opposes the spin and is usually as large or larger. The real moments on plutonium, and their order, may be quite different, or they may vanish."], "caution": "Some of these results are doubtful; see the notes after them.", "structure": {"cell": {"a": 6.033, "b": 7.934, "c": 6.235, "beta": 93.94}, "sites": [["Li", "2i", 0, 0.2235, 0], ["Cd", "1g", 0.5, 0, 0.5], ["Pu", "1h", 0.5, 0.5, 0.5], ["Cl", "2m", 0.2207, 0, 0.1807], ["Cl", "2n", 0.217, 0.5, 0.1708], ["Cl", "4o", 0.2761, 0.2577, 0.6749]], "relaxed_in": "r²SCAN+U (U = 1 eV on Pu)", "starting_structure": "a calculated one from the Alexandria database"}, "values": {"magnetic_order": "ferromagnetic", "kind_of_order_is_decided_in_this_method": false, "net_moment_μB_per_formula_unit": 4.0, "magnetisation_T": 0.16, "site_moments_μB": {"Pu": 3.86}, "with_spin_orbit": {"sizes_of_spin_moments_μB": {"Pu": 3.67}, "net_spin_moment_μB_per_formula_unit": 3.85}, "without_it_on_the_same_k_points": {"sizes_of_spin_moments_μB": {"Pu": 3.86}, "net_spin_moment_μB_per_formula_unit": 4.0}, "list_of_orders": [{"order": "spins opposed in none of the Pu–Pu pairs at 6.03 Å, all at 6.23 Å and all at 7.93 Å", "energy_meV_per_magnetic_atom": -0.8}, {"order": "spins opposed in all of the Pu–Pu pairs at 6.03 Å, none at 6.23 Å and none at 7.93 Å", "energy_meV_per_magnetic_atom": -0.8}, {"order": "spins opposed in none of the Pu–Pu pairs at 6.03 Å, all at 6.23 Å and none at 7.93 Å", "energy_meV_per_magnetic_atom": -0.8}, {"order": "spins opposed in all of the Pu–Pu pairs at 6.03 Å, none at 6.23 Å and all at 7.93 Å", "energy_meV_per_magnetic_atom": -0.7}, {"order": "parallel spins", "energy_meV_per_magnetic_atom": 0}]}, "ground_state": {"method": "r²SCAN+U", "program": "dft", "energy_above_hull_meV_per_atom": 32}, "notes_on_the_results": {"notes": ["By their coarse meshes of k-points, the list's energies can be several meV off.", "The lowest orders that were compared lie within 1 meV per magnetic atom of each other, so in this method the crystal would order only below about 10 K, if at all, unless other pairs of spins couple more strongly.", "The magnetic order is undecided, since the lowest states are too close to rank with confidence. One of them has opposed spins and no net moment, and the values are for another.", "No state is clearly lower than this one, of those found from eight collinear starts. The list's distances and energies, per Pu, are from rougher runs with fewer k-points, on the structure relaxed from parallel spins. With the full k-points, and relaxed only where that promised a gain, the best other state lies 0.2 meV per Pu lower. That is so slight that parallel spins are shown by convention. The gap depends on the order: in r²SCAN+U and on the same k-points, another state, with opposed spins and no net moment, has a gap that is 0.06 eV wider. The list leaves out further states, from −0.5 up.", "An order of the f orbitals strains the crystal by up to 0.5% and shifts atoms by up to 0.07 Å, which is averaged out in the structure that is given.", "The electrons with a U may settle in several states, and this is the lowest that a search found in this cell. The orbitals with a U have less symmetry than the starting structure, and the atoms were free to follow."]}}